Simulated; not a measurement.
{"formula": "Ir5Ga3", "space_group": "Cmmm", "property": "relaxed structure and formation energy", "method": {"name": "r²SCAN", "program": "our DFT code", "known_error": "On alloys and other crystals with few anions or none in our tests, it missed measured formation enthalpies by 0.05 eV per atom and volumes by 1.5% on average. Its competing phases and elements may have used any of our builds. Put on one zero, their energies agreed within 0.13 meV per atom in nine of ten, but about one magnetic run in fifty ended in another state."}, "notes": ["A learned potential took the relaxation's first steps, and DFT finished it. No distortion of lower symmetry was looked for, except any that an order of spins or orbitals brings, so the crystal may be unstable against one.", "The values with spin–orbit coupling rest on a further run, with no atom moved. All the others leave it out. In our tests on six compounds, our DFT code and VASP differed by 0.01 eV per atom on average in the coupling's effect on the formation energy.", "The hull is built from a list of measured and predicted phases of these elements, in the same method. Most of those were relaxed by a learned potential and then loosely by DFT, which in a few left the potential's cell as it was.", "In our tests the cohesive energies of 22 transition metals missed by 0.4 eV per atom on average, and a compound carries its elements' errors in proportion.", "The states at the Fermi level are averaged over about 0.1 eV.", "A label such as Ir1 counts that element's sites, in the structure's order.", "The formation energy is relative to fcc Ir and α-Ga.", "Our list of phases has no other structure of this formula, so none was compared."], "structure": {"cell": {"a": 6.954, "b": 8.157, "c": 3.978}, "sites": [["Ir", "2a", 0, 0, 0], ["Ir", "4e", 0.25, 0.25, 0], ["Ir", "4h", 0.2791, 0, 0.5], ["Ga", "2b", 0.5, 0, 0], ["Ga", "4j", 0, 0.2236, 0.5]], "relaxed_in": "r²SCAN", "before_relaxation": {"source": "a calculated one from the Alexandria database", "space_group": "Cmmm", "cell": {"a": 7.043, "b": 8.212, "c": 4.015}, "sites": [["Ir", "2a", 0, 0, 0], ["Ir", "4e", 0.25, 0.25, 0], ["Ir", "4h", 0.2781, 0, 0.5], ["Ga", "2b", 0.5, 0, 0], ["Ga", "4j", 0, 0.2233, 0.5]]}}, "values": {"formation_energy_eV_per_atom": -0.238, "energy_above_hull_meV_per_atom": 92, "cohesive_energy_eV_per_atom": 5.76, "band_gap_eV": 0.0, "states_at_fermi_level_per_eV_per_atom": 0.58, "unenhanced_sommerfeld_coefficient_mJ_per_K2_per_mol_of_atoms": 1.37, "density_g_per_cm3": 17.22, "volume_Å3_per_atom": 14.1, "magnetic_order": "none", "formation_energy_with_spin_orbit_eV_per_atom": -0.221, "band_gap_with_spin_orbit_eV": 0.0, "states_at_fermi_level_with_spin_orbit_per_eV_per_atom": 0.67, "dimensions_of_bonding": 3, "is_polar": false, "nearest_neighbours_Å": {"Ir–Ga": 2.51, "Ir–Ir": 2.68}, "neighbours": {"Ir1": "8 Ir (4 at 2.68 and 4 at 2.78 Å) and 4 Ga at 2.70 Å [cuboctahedron]", "Ir2": "6 Ga (4 at 2.65 and 2 at 2.68 Å) and 6 Ir (2 at 2.68 and 4 at 2.86 Å) [cuboctahedron]", "Ir3": "6 Ga (2 at 2.51, 2 at 2.66 and 2 at 2.73 Å) and 7 Ir (2 at 2.78, 4 at 2.86 and 1 at 3.07 Å)", "Ga1": "8 Ir (4 at 2.51 and 4 at 2.68 Å) and 4 Ga at 3.01 Å [distorted cuboctahedron]", "Ga2": "10 Ir at 2.65 to 2.73 Å and 2 Ga at 3.01 Å [cuboctahedron]"}, "lowest_mixture_of_other_formulas": [{"formula": "IrGa", "space_group": "C2/m", "share_of_atoms": 0.75, "formation_energy_eV_per_atom": -0.441, "structure_is_by_analogy": true}, {"formula": "Ir", "share_of_atoms": 0.25}], "energy_above_that_mixture_meV_per_atom": 92}, "notes_on_the_results": {"notes": ["The IrGa in the mixture lies 11 meV per atom below a measured form, which is in space group Pm-3m (COD 1523837).", "No lower state came from starting with parallel or opposed spins."]}, "run_times": {"relaxation_and_ground_state": ["The learned potential PET-MAD, first guess at the structure, which DFT may not use (8 atoms): 11 s on 4 vCPUs (AMD EPYC).", "Our DFT code, r²SCAN single point, 8 runs (8 atoms): from 10 s (288 k-points, light settings) to 29 s (792 k-points) on 4 vCPUs (Intel Xeon), summing to 2.4 min.", "Our DFT code, r²SCAN single point, 3 runs (16 atoms, 144 k-points, spin-polarised, light settings): 7 to 20 s each on 16 vCPUs, summing to 44 s.", "Our DFT code, r²SCAN relaxation, 2 runs (8 atoms): 9 s (336 k-points, 5 steps) and 13 s (792 k-points, 4 steps) on 16 vCPUs (Intel Xeon).", "Our DFT code, r²SCAN single point with band energies (8 atoms, 384 k-points, bands at 296 k-points): 21 s on 16 vCPUs (Intel Xeon).", "Our DFT code, r²SCAN single point with density of states (8 atoms, 216 k-points, 1,728-point k-mesh for the density of states): 7 s on 16 vCPUs (AMD EPYC).", "Our DFT code, r²SCAN+SOC single point with density of states (8 atoms, 216 k-points, 1,728-point k-mesh for the density of states): 35 s on 16 vCPUs (Intel Xeon).", "Together these used 45 vCPU-minutes."]}}